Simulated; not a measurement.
{"formula": "CaEuH2Cl2", "space_group": "P4mm", "property": "magnetic ground state among collinear orders", "method": {"name": "r²SCAN", "program": "dft", "known_error": "On compounds whose moments are Eu's in our tests, it told rightly whether a magnet has a net moment or is an antiferromagnet in 40 of 65, gave a net moment to 25 of the 51 antiferromagnets, and gave moments to all 6 that have no magnetic order. Its competing phases and elements may have used any of our builds. Put on one zero, their energies agreed within 0.13 meV per atom in nine of ten, but about one magnetic run in fifty ended in another state."}, "notes": ["The moments are spins alone, and a site's is that within a sphere whose radius is about 0.4 of its atom's shortest bond.", "r²SCAN can make the volume of a compound of divalent Eu 5% too small.", "r²SCAN puts europium's filled 4f states too high, so the real gap may be much wider than r²SCAN's."], "caution": "Some of these results are doubtful; see the notes after them.", "values": {"magnetic_order": "ferromagnetic", "kind_of_order_is_decided_in_this_method": false, "net_moment_μB_per_formula_unit": 7.0, "magnetisation_T": 0.77, "site_moments_μB": {"Eu": 6.69}, "list_of_orders": [{"order": "parallel spins", "energy_meV_per_magnetic_atom": 0}, {"order": "spins opposed in none of the Eu–Eu pairs at 3.92 Å, none at 5.55 Å and all at 6.86 Å", "energy_meV_per_magnetic_atom": 0.7}, {"order": "spins opposed in half of the Eu–Eu pairs at 3.92 Å, half at 5.55 Å and all at 6.86 Å", "energy_meV_per_magnetic_atom": 3.0}, {"order": "spins opposed in half of the Eu–Eu pairs at 3.92 Å, all at 5.55 Å and none at 6.86 Å", "energy_meV_per_magnetic_atom": 3.0}]}, "structure": {"cell": {"a": 3.923, "c": 6.865}, "sites": [["Ca", "1a", 0, 0, 0], ["Eu", "1b", 0.5, 0.5, 0.3952], ["H", "2c", 0.5, 0, 0.1913], ["Cl", "1a", 0, 0, 0.5531], ["Cl", "1b", 0.5, 0.5, 0.8513]], "relaxed_in": "r²SCAN", "starting_structure": "a calculated one from the Open Quantum Materials Database"}, "ground_state": {"method": "r²SCAN", "program": "dft", "energy_above_hull_meV_per_atom": 5}, "notes_on_the_results": {"notes": ["By their coarse meshes of k-points, the list's energies can be several meV off.", "The magnetic order is undecided, since the lowest states are too close to rank with confidence. One of them has opposed spins and no net moment, and the values are for another. The pairs that Cl bridges at over 140° are Eu–Cl–Eu at 6.86 Å (180°).", "This is the lowest state found from seven collinear starts. The list's distances and energies, per Eu, are from rougher runs with fewer k-points, on the structure relaxed from parallel spins. With the full k-points, and relaxed only where that promised a gain, the best other state lies 0.7 meV per Eu higher. The gap depends on the order: in r²SCAN and on the same k-points, another state, with opposed spins and no net moment, has a gap that is 0.07 eV wider. The list leaves out further states, from +3.5 up."]}}